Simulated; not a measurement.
{"material": "amorphous SiO₂/largely crystalline HfO₂ with an oxide layer of 50% Sc and 50% V", "family": "dipole layers between amorphous silica and largely crystalline hafnia", "design": {"dopant": "Sc", "codopant": "V", "share": 50}, "added_cations_1e14_per_cm2": {"Sc": 3.63, "V": 3.63}, "method": "Learned potentials made this structure. NEP89 quenched the two films, and PET-MAD relaxed them, and then, with every mass set to 25 u, melted the middle of the stack at 5000 K, held it at 3200 K for 4.5 ps, cooled it to 1400 K in 9 ps and then to 100 K, and relaxed it. r²SCAN at 500 eV (PAW, Γ point, dipole correction) then relaxed it for up to 12 steps, towards 0.12 eV/Å. Atoms tagged 0 stayed where the potentials put them, and those tagged 2 moved as one body. The undoped stacks' and crystalline oxides' values were calculated beforehand in the DFT code, with the same PAW files. A threshold shift is the vacuum step of a blank, which is the same stack with a layer of HfO₂, less this stack's.", "check_against_measurements": "This method missed its check: for six elements, differences between mean shifts were 0.32 V off, where 0.25 was allowed and predicting no change gives 0.44. That supports a large change's direction, and not its size. The other quantities are unchecked. Measured with Sc alone, in other stacks: −0.05 V for a whole film of its oxide, with fixed charge taken out (Adachi et al., ECS Transactions 11(4), 157, 2007). No measured shift was compared for V.", "limits": "There is no silicon channel, gate metal or fixed charge, and the layer was put at the interface by hand. The potentials have no explicit long-range electrostatics. PET-MAD's energies favour large dipoles more than r²SCAN's do, so it probably exaggerates differences between layers. The slab's free faces can set its gap. The melt's height is fixed by an assumed volume for each oxide, which the added thickness mostly repeats.", "note": "This is one small glass. Its step scatters from glass to glass by 0.6 to 1.2 V, depending on the layer, so only the mean of many is a prediction. A state's shares are as the DFT code divides it among the atoms, and another division would give other shares.", "zero_of_the_shifts": "The blank only adds HfO₂ to HfO₂, which should shift nothing, yet its vacuum step lies 0.26 ± 0.05 V from that of the stack with no layer, for an unknown cause. So the zero of these shifts is unsure by about that much, and those from the blank were mostly more negative than the measured ones. This layer's mean shift is negative from the blank and positive from the stack with no layer, so the calculation doesn't show which way it moves a threshold.", "threshold_shift_of_all_cells_V": {"mean": -0.174, "standard_error": 0.071, "cells": 126, "mean_from_the_stack_with_no_layer": 0.092}, "r2SCAN": {"vacuum_step_hafnia_less_silica_eV": -0.848, "slab_gap_eV": 1.948, "highest_filled_state_shares": {"Si": 0.0, "O": 0.95, "Hf": 0.05, "Sc": 0.0, "V": 0.0}, "lowest_empty_state_shares": {"Si": 0.02, "O": 0.28, "Hf": 0.0, "Sc": 0.01, "V": 0.69}, "threshold_shift_V": -1.004, "largest_force_left_eV_per_angstrom": 0.109, "dopants": {"Sc": {"effective_coordination_number": 5.04, "oxygen_bond_angstrom": 2.092, "share_of_its_oxygens_on_Si": 0.1, "share_of_its_oxygens_on_Hf": 0.6}, "V": {"effective_coordination_number": 3.87, "oxygen_bond_angstrom": 1.721, "share_of_its_oxygens_on_Si": 0.25, "share_of_its_oxygens_on_Hf": 0.31}}, "Si_O_Si_bridges": 44, "oxygens_on_one_Si": 8, "O_O_bonds": 0}, "structure_from_the_learned_potentials": {"cell_angstrom": [10.5, 10.5, 29.0], "elements": "Si Si Si O O O O O Si O O O O O O O O O Si O Si O O O Si O O O O O Si O Si O O Si Si O Si Si Si O O O Si O O O Si O O Si O Si Si O O O O O O O O Si O O O Si Si O Si Si Hf O O Hf Hf O Hf O O O O O O Hf O Hf O Hf Hf O O Hf Hf O O O O Hf O O Hf O O O O Hf Hf Hf O Hf O O O O O Hf O O O O O Hf O Hf Hf O Hf O O O Hf O Hf O O O O O Hf O O O O O O O O Sc O V V Sc O O O O Sc O O O V O Sc O V O", "tags": "101000110010010110110100101010110101100011110110011011010001100101011000122122212221121222221212122211121121112211112121112121221111222221211121111111111111111111111111", "positions_angstrom": [[6.099, 7.436, 11.132], [5.356, 6.507, 5.717], [5.546, 1.532, 9.028], [4.18, 5.397, 5.556], [1.628, 4.806, 5.485], [1.114, 8.47, 7.651], [4.7, 2.148, 10.254], [4.526, 4.236, 13.092], [8.049, 5.33, 5.929], [6.78, 2.412, 8.382], [0.959, 10.18, 12.686], [6.089, 2.103, 5.865], [2.906, 4.525, 7.78], [2.802, 2.462, 12.028], [0.042, 10.028, 5.852], [8.895, 1.146, 12.861], [8.594, 6.332, 13.806], [6.75, 5.894, 5.124], [2.935, 5.58, 9.068], [2.999, 0.059, 10.972], [1.043, 8.726, 6.059], [5.582, 7.728, 9.627], [2.514, 9.02, 5.5], [9.442, 9.755, 8.185], [0.696, 1.968, 9.266], [4.476, 9.098, 7.403], [2.346, 8.108, 11.673], [7.927, 3.803, 6.437], [2.754, 6.73, 16.2], [8.487, 1.21, 6.634], [9.25, 3.843, 10.323], [2.273, 2.0, 9.429], [0.017, 8.71, 8.809], [9.339, 4.55, 11.811], [3.513, 2.834, 5.843], [3.211, 1.681, 10.721], [9.09, 1.122, 11.228], [0.571, 7.324, 5.399], [4.574, 1.642, 6.216], [4.758, 7.742, 8.237], [7.346, 1.39, 13.459], [0.056, 1.136, 10.543], [6.046, 0.11, 9.64], [6.392, 0.899, 12.222], [0.358, 5.767, 5.838], [0.121, 3.455, 9.556], [0.766, 9.25, 10.116], [5.62, 6.753, 7.3], [9.351, 6.058, 8.363], [1.606, 6.021, 9.966], [8.664, 4.978, 9.357], [4.083, 9.208, 5.822], [3.935, 5.013, 10.269], [1.617, 6.669, 11.481], [9.804, 0.37, 7.056], [9.681, 7.386, 9.195], [4.896, 7.964, 5.098], [0.142, 5.61, 7.458], [4.504, 1.344, 7.821], [8.297, 10.288, 10.785], [2.521, 5.655, 12.383], [0.369, 1.413, 7.761], [4.37, 0.25, 5.399], [4.061, 5.262, 11.924], [9.456, 5.36, 5.102], [0.069, 6.895, 11.971], [3.315, 7.041, 8.404], [1.751, 9.598, 11.368], [6.691, 10.287, 11.089], [8.207, 6.273, 7.249], [3.06, 4.377, 6.157], [7.349, 2.369, 6.846], [5.915, 4.026, 14.838], [9.952, 5.25, 23.846], [6.455, 8.057, 23.901], [8.036, 0.257, 19.771], [1.205, 9.208, 23.47], [9.954, 0.0, 23.847], [8.202, 3.958, 23.475], [0.972, 3.488, 19.419], [1.204, 7.739, 22.08], [1.202, 5.214, 21.888], [2.952, 5.251, 23.841], [0.261, 5.258, 17.337], [6.724, 8.61, 16.812], [2.954, 1.375, 22.371], [4.19, 2.992, 15.415], [8.206, 9.208, 23.474], [6.45, 2.808, 23.902], [6.453, 1.372, 22.377], [1.203, 3.959, 23.47], [8.201, 2.487, 22.088], [8.142, 6.13, 17.893], [2.954, 6.625, 22.372], [7.133, 7.76, 18.673], [4.712, 10.464, 21.889], [7.103, 2.946, 13.687], [2.954, 8.061, 23.897], [4.709, 5.215, 21.89], [4.704, 3.958, 23.472], [2.882, 6.581, 20.188], [6.422, 6.528, 20.23], [1.544, 7.991, 19.79], [8.204, 7.738, 22.086], [4.87, 0.904, 17.928], [0.747, 0.058, 17.934], [8.203, 5.211, 21.891], [4.264, 2.86, 17.436], [1.286, 1.581, 19.327], [4.622, 0.027, 19.812], [4.706, 7.739, 22.083], [9.951, 1.372, 22.374], [6.287, 9.358, 19.586], [10.336, 6.688, 20.156], [9.683, 8.163, 16.307], [10.1, 0.478, 15.354], [8.203, 10.462, 21.892], [4.692, 5.736, 19.664], [6.453, 5.249, 23.849], [9.881, 1.102, 20.142], [5.52, 5.889, 15.408], [5.418, 4.089, 18.777], [1.202, 10.464, 21.888], [6.169, 0.018, 16.511], [9.957, 8.06, 23.898], [7.279, 4.227, 17.762], [4.707, 9.208, 23.472], [1.201, 2.487, 22.08], [9.558, 10.017, 17.088], [7.906, 0.583, 17.649], [8.674, 3.622, 18.922], [8.798, 9.013, 18.885], [6.455, 6.622, 22.375], [4.704, 2.489, 22.082], [9.953, 6.623, 22.373], [6.454, 10.498, 23.85], [2.955, 0.001, 23.84], [1.226, 7.81, 17.892], [2.952, 2.811, 23.896], [0.645, 2.383, 13.587], [10.166, 4.885, 19.232], [3.061, 1.402, 20.249], [9.954, 2.81, 23.899], [6.967, 0.512, 14.781], [1.594, 9.111, 15.431], [0.505, 6.446, 15.12], [3.034, 9.306, 19.524], [5.116, 6.963, 18.154], [8.411, 2.493, 10.618], [4.794, 7.46, 16.266], [3.071, 4.599, 17.75], [8.978, 6.201, 12.226], [1.941, 5.197, 16.6], [2.616, 0.069, 16.592], [6.235, 8.903, 11.771], [7.614, 6.778, 11.275], [1.885, 4.177, 15.341], [6.217, 2.861, 16.658], [2.79, 2.985, 13.877], [6.389, 1.283, 20.273], [7.87, 4.561, 15.851], [4.353, 9.562, 16.122], [0.729, 0.834, 14.067], [2.494, 1.848, 17.605], [9.086, 6.102, 15.927], [5.098, 6.526, 11.998], [0.991, 7.743, 16.115], [2.321, 1.042, 14.805]]}, "structure_after_r2SCAN": {"cell_angstrom": [10.5, 10.5, 29.0], "elements": "Si Si Si O O O O O Si O O O O O O O O O Si O Si O O O Si O O O O O Si O Si O O Si Si O Si Si Si O O O Si O O O Si O O Si O Si Si O O O O O O O O Si O O O Si Si O Si Si Hf O O Hf Hf O Hf O O O O O O Hf O Hf O Hf Hf O O Hf Hf O O O O Hf O O Hf O O O O Hf Hf Hf O Hf O O O O O Hf O O O O O Hf O Hf Hf O Hf O O O Hf O Hf O O O O O Hf O O O O O O O O Sc O V V Sc O O O O Sc O O O V O Sc O V O", "tags": "101000110010010110110100101010110101100011110110011011010001100101011000122122212221121222221212122211121121112211112121112121221111222221211121111111111111111111111111", "positions_angstrom": [[6.153, 7.485, 11.092], [5.356, 6.507, 5.717], [5.566, 1.522, 9.011], [4.18, 5.397, 5.556], [1.628, 4.806, 5.485], [1.114, 8.47, 7.651], [4.75, 2.158, 10.236], [4.658, 4.233, 12.94], [8.049, 5.33, 5.929], [6.78, 2.412, 8.382], [1.087, 10.229, 12.59], [6.089, 2.103, 5.865], [2.906, 4.525, 7.78], [2.843, 2.43, 11.963], [0.042, 10.028, 5.852], [8.999, 1.195, 12.764], [8.683, 6.443, 13.696], [6.75, 5.894, 5.124], [2.955, 5.575, 9.049], [3.072, 0.042, 10.833], [1.043, 8.726, 6.059], [5.61, 7.764, 9.601], [2.514, 9.02, 5.5], [9.442, 9.755, 8.185], [0.75, 2.002, 9.231], [4.476, 9.098, 7.403], [2.44, 8.101, 11.605], [7.927, 3.803, 6.437], [2.988, 6.842, 15.882], [8.487, 1.21, 6.634], [9.298, 3.849, 10.303], [2.327, 2.039, 9.367], [0.017, 8.71, 8.809], [9.375, 4.575, 11.782], [3.513, 2.834, 5.843], [3.256, 1.673, 10.653], [9.164, 1.12, 11.145], [0.571, 7.324, 5.399], [4.574, 1.642, 6.216], [4.758, 7.742, 8.237], [7.468, 1.512, 13.322], [0.125, 1.132, 10.472], [6.085, 0.101, 9.598], [6.482, 0.97, 12.13], [0.358, 5.767, 5.838], [0.186, 3.488, 9.555], [0.79, 9.231, 10.103], [5.62, 6.753, 7.3], [9.351, 6.058, 8.363], [1.636, 5.99, 9.952], [8.679, 4.963, 9.339], [4.083, 9.208, 5.822], [4.004, 5.028, 10.2], [1.697, 6.667, 11.448], [9.804, 0.37, 7.056], [9.686, 7.382, 9.196], [4.896, 7.964, 5.098], [0.142, 5.61, 7.458], [4.504, 1.344, 7.821], [8.356, 10.284, 10.731], [2.612, 5.649, 12.336], [0.369, 1.413, 7.761], [4.37, 0.25, 5.399], [4.151, 5.286, 11.836], [9.456, 5.36, 5.102], [0.148, 6.914, 11.917], [3.315, 7.041, 8.404], [1.838, 9.591, 11.294], [6.753, 10.315, 11.042], [8.207, 6.273, 7.249], [3.06, 4.377, 6.157], [7.349, 2.369, 6.846], [6.095, 4.158, 14.677], [10.2, 5.527, 23.567], [6.703, 8.334, 23.623], [8.267, 0.504, 19.505], [1.453, 9.485, 23.192], [10.202, 0.277, 23.568], [8.45, 4.235, 23.196], [1.098, 3.709, 19.144], [1.452, 8.015, 21.801], [1.45, 5.491, 21.609], [3.2, 5.528, 23.563], [0.44, 5.479, 17.129], [7.009, 8.732, 16.528], [3.202, 1.652, 22.093], [4.344, 3.186, 15.271], [8.454, 9.484, 23.196], [6.698, 3.085, 23.624], [6.701, 1.648, 22.098], [1.451, 4.236, 23.191], [8.449, 2.764, 21.81], [8.424, 6.282, 17.758], [3.202, 6.902, 22.093], [7.364, 7.955, 18.412], [4.96, 10.741, 21.61], [7.254, 3.074, 13.5], [3.202, 8.338, 23.618], [4.957, 5.492, 21.611], [4.952, 4.235, 23.193], [3.133, 6.89, 19.919], [6.636, 6.782, 19.97], [1.753, 8.246, 19.51], [8.452, 8.014, 21.807], [5.023, 1.094, 17.659], [0.955, 0.178, 17.782], [8.451, 5.488, 21.613], [4.421, 3.059, 17.265], [1.495, 1.809, 19.095], [4.829, 0.267, 19.549], [4.954, 8.016, 21.805], [10.199, 1.649, 22.096], [6.467, 9.608, 19.185], [10.583, 6.943, 19.878], [9.934, 8.283, 16.127], [10.288, 0.587, 15.194], [8.451, 10.739, 21.613], [4.903, 5.972, 19.421], [6.701, 5.526, 23.57], [10.095, 1.352, 19.884], [5.73, 6.047, 15.1], [5.579, 4.286, 18.603], [1.45, 10.741, 21.609], [6.377, 0.132, 16.373], [10.205, 8.337, 23.619], [7.439, 4.414, 17.603], [4.955, 9.485, 23.194], [1.449, 2.764, 21.802], [9.785, 10.132, 16.905], [8.145, 0.755, 17.404], [8.845, 3.772, 18.707], [9.021, 9.203, 18.697], [6.703, 6.899, 22.097], [4.952, 2.766, 21.804], [10.201, 6.9, 22.095], [6.702, 10.775, 23.572], [3.203, 0.278, 23.562], [1.556, 7.974, 17.601], [3.2, 3.088, 23.617], [0.743, 2.471, 13.475], [10.289, 5.116, 19.004], [3.313, 1.697, 19.97], [10.202, 3.087, 23.62], [7.105, 0.665, 14.653], [1.835, 9.276, 15.184], [0.726, 6.587, 14.866], [3.239, 9.594, 19.198], [5.389, 7.094, 17.851], [8.471, 2.486, 10.536], [5.015, 7.611, 15.978], [3.228, 4.804, 17.56], [9.046, 6.253, 12.129], [2.116, 5.378, 16.383], [2.842, 0.177, 16.478], [6.279, 8.947, 11.744], [7.672, 6.832, 11.19], [1.975, 4.273, 15.2], [6.379, 3.065, 16.495], [2.922, 3.099, 13.773], [6.623, 1.519, 19.992], [8.054, 4.732, 15.704], [4.567, 9.678, 15.959], [0.932, 0.931, 13.942], [2.646, 2.023, 17.371], [9.328, 6.23, 15.777], [5.156, 6.565, 11.935], [1.234, 7.893, 15.848], [2.515, 1.181, 14.674]]}, "run_times": ["melt and quench of 2 cells with the learned potential PET-MAD, 64 runs (168 atoms): 1,994 to 5,073 s each on 4 vCPUs (AMD EPYC, Intel Xeon).", "r²SCAN relaxation, 128 runs (168 atoms): 128 to 999 s each on 16 vCPUs (AMD EPYC, Intel Xeon).", "HSE06 single point, 4 runs (168 atoms): 721 to 1,553 s each on 16 vCPUs (AMD EPYC, Intel Xeon)."]}